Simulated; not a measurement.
{"formula": "Ti4PN2S", "space_group": "P-6m2", "property": "electric field gradients and quadrupole couplings", "method": {"name": "r²SCAN", "program": "dft", "known_error": "In our tests on 74 crystals, 83 quadrupole couplings of various elements lay typically 10% from the measured ones, and within 25% four times in five, though small ones can be far off."}, "notes": ["The gradients are for atoms at rest. Vzz is the tensor's principal value of largest size. A coupling is the size of eQVzz/h, for the isotope's tabulated quadrupole moment Q (Stone, IAEA, INDC(NDS)-0833, 2021). A site's number counts its element's sites in the structure's order."], "caution": "Some of these results are doubtful; see the notes after them.", "values": {"sites": {"Ti1": {"Vzz_1e21_V_per_m2": 0.97, "asymmetry": 0.0, "isotope": "49Ti", "quadrupole_coupling_size_MHz": 5.77, "highest_NQR_line_MHz": 1.24}, "Ti2": {"Vzz_1e21_V_per_m2": -0.23, "asymmetry": 0.0, "isotope": "49Ti", "quadrupole_coupling_size_MHz": 1.37, "highest_NQR_line_MHz": 0.294}, "P": {"Vzz_1e21_V_per_m2": -2.83, "asymmetry": 0.0}, "N": {"Vzz_1e21_V_per_m2": -0.03}, "S": {"Vzz_1e21_V_per_m2": 3.0, "asymmetry": 0.0, "isotope": "33S", "quadrupole_coupling_size_MHz": 5.03, "highest_NQR_line_MHz": 2.52}}}, "structure": {"cell": {"a": 3.172, "c": 11.136}, "sites": [["Ti", "2g", 0, 0, 0.3471], ["Ti", "2h", "1/3", "2/3", 0.153], ["P", "1a", 0, 0, 0], ["N", "2i", "2/3", "1/3", 0.2516], ["S", "1d", "1/3", "2/3", 0.5]], "relaxed_in": "r²SCAN", "starting_structure": "a calculated one from the Open Quantum Materials Database"}, "ground_state": {"method": "r²SCAN", "program": "dft", "energy_above_hull_meV_per_atom": 50, "magnetic_order": "none"}, "notes_on_the_results": {"notes": ["By Löwdin's projections, N's p orbital along the axis of Vzz holds 1.43 electrons, and the two across it 1.42 each on average. These counts move charge from anions to cations, so they compare only between sites with like neighbours, and to about 0.03 electron. In our tests an imbalance of under 0.2 electron followed the gradient poorly.", "At Ti1, Ti2, P and S, a coarser mesh of k-points may change the gradient by up to a quarter, or by 0.04 × 10²¹ V/m² where it is small.", "At N the asymmetry comes out as 0.00, with Vzz along c, and 14N's coupling and highest NQR line as 0.016 and 0.012 MHz. Only Vzz is given as a value, and it shows only that the gradient is near zero, since in a metal so small a one may be mostly the k-mesh's noise."]}, "run_times": {"this_property": ["r²SCAN single point with electric field gradients (8 atoms, 5,408 k-points): 17 s on 16 vCPUs (AMD EPYC).", "r²SCAN single point with electric field gradients (8 atoms, 2,400 k-points): 30 s on 4 vCPUs (AMD EPYC).", "r²SCAN single point (8 atoms, 1,280 k-points): 24 s on 4 vCPUs (AMD EPYC).", "Together these used 8.1 vCPU-minutes."]}}